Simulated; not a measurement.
{"material": "amorphous Zr₄₇Cu₃₁Al₁₃Ni₉", "nominal_atomic_percent": {"Al": 13.0, "Cu": 31.0, "Ni": 9.0, "Zr": 47.0}, "how_its_cells_were_made": "The learned potential PET-MAD-S 1.6 cooled 6 melts of about 100 atoms (starting temperature 2000 to 2300 K) at 22 to 25 K/ps, with its pressure corrected to DFT's, to 45% of their starting temperature, and then to 300 K in a few ps. VASP, in r²SCAN at one k-point, without spin, then relaxed each glass's atoms and volume at 0 K. So fast a quench leaves more disorder than a real glass has, and the composition may really crystallise or unmix.", "cell": "Number 5 of 6. One cell's values scatter about the glass's.", "atoms_in_the_cell": {"Al": 13, "Cu": 31, "Ni": 9, "Zr": 47}, "structure": {"method": "A learned potential's quench, relaxed in r²SCAN by VASP.", "cubic_cell_side_angstrom": 12.028, "positions_angstrom": {"Al": [[11.09, 0.24, 9.1], [10.39, 7.01, 9.32], [1.73, 11.78, 2.08], [4.57, 9.89, 5.05], [5.14, 3.87, 9.28], [1.25, 9.62, 0.5], [4.04, 4.97, 0.43], [8.75, 7.81, 1.63], [5.57, 6.29, 7.81], [8.36, 0.15, 2.05], [5.81, 1.49, 7.86], [4.58, 4.42, 3.02], [2.45, 10.22, 10.18]], "Cu": [[7.61, 3.93, 9.73], [9.39, 10.55, 8.51], [7.53, 10.01, 1.29], [4.27, 6.83, 2.35], [6.14, 8.09, 0.89], [4.0, 7.99, 8.91], [0.11, 6.27, 7.47], [10.64, 1.23, 0.49], [11.41, 3.05, 3.02], [10.96, 7.99, 2.8], [3.53, 5.8, 10.06], [2.81, 8.42, 3.76], [3.56, 2.64, 8.13], [2.69, 10.9, 4.12], [1.68, 5.78, 11.83], [3.25, 2.54, 3.81], [6.91, 1.91, 5.74], [2.68, 4.77, 4.75], [11.22, 8.7, 7.72], [4.19, 0.31, 2.96], [0.16, 5.18, 9.93], [8.09, 6.29, 8.75], [11.72, 2.41, 9.9], [1.39, 7.55, 1.97], [8.94, 7.28, 4.15], [11.38, 1.95, 7.09], [5.66, 8.63, 6.77], [6.4, 11.12, 3.41], [0.92, 2.03, 1.6], [0.93, 3.66, 8.13], [9.34, 2.65, 10.83]], "Ni": [[6.52, 8.38, 9.0], [7.06, 6.6, 6.0], [2.26, 2.82, 6.18], [8.46, 0.53, 4.41], [0.84, 10.49, 8.42], [10.86, 8.4, 5.36], [7.0, 1.56, 10.01], [3.29, 11.2, 0.22], [1.86, 11.25, 6.27]], "Zr": [[5.24, 9.77, 10.93], [2.3, 3.39, 10.6], [0.98, 0.42, 11.4], [4.32, 9.85, 2.07], [11.0, 11.23, 6.31], [1.66, 4.76, 2.33], [10.95, 0.41, 3.03], [1.09, 1.16, 4.66], [3.42, 7.79, 11.99], [6.2, 3.08, 11.97], [3.49, 2.03, 1.1], [7.5, 4.12, 7.14], [7.43, 4.81, 4.17], [11.51, 3.88, 0.22], [1.35, 7.56, 9.56], [5.98, 0.14, 0.54], [8.41, 8.49, 7.09], [4.04, 10.58, 7.85], [9.17, 9.99, 3.92], [2.73, 5.56, 7.49], [8.73, 1.29, 7.93], [4.09, 0.7, 5.71], [9.0, 5.43, 11.55], [8.38, 8.69, 10.91], [4.22, 0.81, 10.23], [9.81, 5.97, 6.13], [1.79, 8.77, 6.58], [8.84, 3.01, 1.73], [10.34, 5.42, 2.72], [1.62, 0.93, 8.15], [6.08, 6.3, 10.64], [4.38, 6.8, 5.16], [6.3, 1.99, 3.18], [0.12, 4.12, 5.45], [11.33, 9.72, 10.29], [7.07, 11.19, 6.06], [0.37, 9.86, 3.82], [6.77, 5.62, 1.55], [9.52, 2.68, 5.04], [0.81, 6.78, 4.7], [4.81, 3.73, 5.93], [6.6, 8.24, 3.82], [8.84, 12.0, 11.06], [6.82, 11.03, 9.01], [11.42, 7.23, 0.16], [10.19, 4.13, 8.51], [10.49, 10.29, 1.04]]}}, "density": {"method": "The volume that VASP's r²SCAN gave after the learned potential's quench.", "known_error": "Against 31 measured amorphous metals it was 3% high on average, and its root-mean-square error in a change was 9%.", "g_per_cm3": 6.81}, "resistivity": {"method": "Calculated by the Kubo–Greenwood formula, in r²SCAN without spin, by our plane-wave PAW DFT code, at 500 eV on a shifted 3×3×3 mesh. The formula's delta function is broadened to a half-width of 0.1 eV at 1/e of its height. The conductivity is averaged over the axes. The structure is VASP's relaxed one, with no thermal motion, so the temperature enters only by the Fermi function. Spin–orbit coupling, localisation beyond the cell, and a real sample's impurities, voids and surfaces are left out.", "known_error": "It narrowly missed our bar on 93 measured amorphous metals with under 40% of Mn, Fe and Co. It was about 10% low on average, and the root-mean-square error of the logarithm was 26% (32% among films), against 53% for one constant. By a split made afterwards, the 71 that are based on transition metals give 21% against 28%, with 83% of clearly different pairs in the right order, where our bar is 85%. All ten that measure over 300 µΩ cm came out at 0.4 to 0.7 of that. Only one of the 93 held nitrogen, and none was a boride or phosphide of an early transition metal.", "at_300_k_microohm_cm": 170.0, "at_other_broadenings_microohm_cm": {"0.05 eV": 171.0, "0.2 eV": 171.0, "0.4 eV": 167.0}, "notes_on_the_results": {"cautions": ["Among the checked alloys that were calculated at 100 to 200 µΩ cm, one constant did as well as this method (22%), so a small difference from another such alloy may not be real."]}}, "density_of_states": {"method": "Our sums over the same levels, in r²SCAN without spin, by our plane-wave PAW DFT code, each broadened by exp(−x²/s²) with s = 0.15 eV, and counting both spins.", "known_error": "It wasn't checked against measurements. A measured Sommerfeld coefficient is larger than the bare one, by the electrons' coupling to vibrations and spins.", "at_the_fermi_level_per_ev_and_atom": 0.8}, "run_times": ["r²SCAN ground state and Kubo–Greenwood sums in our DFT code (100 atoms): 298 s on 16 vCPUs (AMD EPYC)."]}